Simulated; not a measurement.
{"formula": "Ag2SnTe2S", "space_group": "Cmc2_1", "property": "point defect", "of": {"defect": "Ag on Sn's site"}, "method": {"name": "HSE06 supercell at one k-point, with the atoms held where r²SCAN+rVV10 left them after a search in PBEsol, and corrected for its size", "program": "VASP 6.6.1, with our DFT code for the band gap and the permittivities, and pydefect 0.10.1 for the correction"}, "notes": ["Each charge's spin was chosen at a k-point that splits degenerate levels, and in PBEsol unless another came close there, so a higher one may be the true one. Only the nearest neighbours are listed, so longer bonds may be left out.", "The remaining notes are on the crystal's structure and ground state.", "r²SCAN+rVV10 puts Cu's and Ag's filled d levels too high, so such a compound's gap is typically 0.6 to 1.1 eV too narrow, and can close."], "caution": "Some of these results are doubtful; see the notes after them.", "structure": {"cell": {"a": 13.343, "b": 7.507, "c": 7.085}, "sites": [["Ag", "8b", 0.1448, 0.1743, 0], ["Sn", "4a", 0, 0.3425, 0.4975], ["Te", "8b", 0.1694, 0.1762, 0.6142], ["S", "4a", 0, 0.3503, 0.1368]], "relaxed_in": "r²SCAN+rVV10", "starting_structure": "a calculated one from the Alexandria database"}, "values": {"host_band_gap_eV": 0.59, "stable_charges": null, "transition_levels": [{"charges": "0/-1", "above_valence_band_eV": null, "below_conduction_band_eV": null}, {"charges": "-1/-2", "above_valence_band_eV": null, "below_conduction_band_eV": null}]}, "ground_state": {"method": "r²SCAN+rVV10", "program": "our DFT code", "energy_above_hull_meV_per_atom": 72, "magnetic_order": "none"}, "notes_on_the_results": {"notes": ["Charges from +3 to −3 were calculated, in a supercell of 48 atoms whose images lie 10.3 Å apart. There, at one mean-value k-point, away from Γ, VASP relaxed 24 defect structures with PBEsol, and then, with r²SCAN+rVV10, the best at each charge that the defect held. A relaxation stops, often at its first step in the second functional, once it is predicted to gain under 4 meV more in the first or 8 meV in the second, and that gain is counted. One that runs out of steps may have up to 50 meV left. The size correction (after Kumagai and Oba) uses a static permittivity of 12.3 to 13.9 by axis, from our DFT code's perturbation theory with r²SCAN. That functional gives this crystal a direct gap of only 0.28 eV, so the permittivity is a rough one, from a coarse k-mesh that avoids the points of high symmetry.", "VASP then ran HSE06 on five of the defect's structures and on the perfect cell, with the atoms held. Those are the states that were stable in r²SCAN or might become so, with any other spin that lay lowest in PBEsol but that neither of the two could hold, and the hybrid hasn't tested any other charge. The valence-band top is the perfect cell's highest level, moved by r²SCAN's step from its k-point to the true top, and the gap of 0.6 eV is HSE06's by our DFT code. These values leave out spin–orbit coupling, which narrows the ground state's gap by 0.04 eV.", "A carrier is widely spread in the hybrid. In so small a cell its exchange with itself and the size correction then make its level too deep, so that isn't settled.", "As the Fermi level rises through the gap, the defect's charge seems to go from 0 to −1, then −2. (0/−1) isn't settled, and came out 0.20 eV above the valence-band top and 0.39 eV below the conduction-band bottom. (−1/−2) isn't settled, and came out 0.51 eV above the valence-band top and 0.08 eV below the conduction-band bottom. No positive state was found to be stable in the gap (though the crossing (+1/0) lies only 0.03 eV inside the valence band).", "Counting from the valence-band top, the study from r²SCAN+rVV10's energies, in the same gap, has (0/−1) at 0.03 eV; (−1/−2) at 0.37 eV.", "At a charge of −2, with one unpaired electron and 67% of the atoms' spin on two Te and one Ag, it has 2 S at 2.47 to 2.54 Å and 2 Te at 2.74 Å, where Sn had 2 S at 2.51 to 2.56 Å and 2 Te at 2.71 Å, and lies 0.3 Å off the site. At a charge of −1, with two unpaired electrons and 49% of the atoms' spin on two Te and one Ag, it has 2 S at 2.50 Å and 2 Te at 2.73 Å, where Sn had 2 S at 2.51 to 2.56 Å and 2 Te at 2.71 Å. At a charge of 0, with three unpaired electrons and 35% of the atoms' spin on two Te, it has 2 S at 2.50 Å and 2 Te at 2.73 Å, where Sn had 2 S at 2.51 to 2.56 Å and 2 Te at 2.71 Å.", "At a charge of 0 and −1 a carrier has a wide orbital, which in so small a cell gains up to 0.09 eV too much by exchange with itself, so it may be bound that much less.", "Where Ag has a partly filled d or f shell, its levels are less sure, since its structures and spins come from semilocal functionals, and a hybrid too can misplace such a shell. That near the conduction-band bottom, and at so high a charge, (−1/−2) may not lie in the gap at all, given the error of the correction for the cell's size.", "The closed shell at a charge of −3 didn't come out stable, but may be, since in r²SCAN the size correction and the valence-band top's move to HSE06's come to over two thirds of its level's height."], "on_the_method": {"known_error": "This sort of defect wasn't checked systematically, but donors' levels deeper than 0.1 eV were 0.3 eV from measured ones on average, and anion vacancies' 0.5 eV."}}, "run_times": {"this_property": ["Our DFT code, r²SCAN single point, 2 runs (12 atoms): 15 s (36 k-points) and 29 s (120 k-points) on 4 vCPUs (AMD EPYC).", "Our DFT code, r²SCAN single point with band energies (12 atoms, 72 k-points, bands at 85 k-points): 23 s on 16 vCPUs (AMD EPYC).", "Our DFT code, r²SCAN single point with band energies, 2 runs (12 atoms, 72 k-points): 23 s (bands at 4 k-points) and 27 s (bands at 12 k-points) on 4 vCPUs (AMD EPYC).", "Our DFT code, HSE06 single point with band energies, 2 runs (12 atoms, 48 k-points): 3.9 min (bands at 3 k-points) and 4.5 min (bands at 4 k-points) on 16 vCPUs (AMD EPYC).", "Our DFT code, HSE06 single point (12 atoms, 48 k-points): 3.8 min on 16 vCPUs (AMD EPYC).", "Our DFT code, r²SCAN single point with band energies (12 atoms, 64 k-points, bands at 4 k-points): 20 s on 4 vCPUs (AMD EPYC).", "Our DFT code, r²SCAN DFPT permittivity and Born charges with their ground state (12 atoms, 3×3×3 k-mesh): 4.3 min on 16 vCPUs (AMD EPYC).", "Our DFT code, r²SCAN DFPT Γ-point phonons with their ground state (12 atoms, 3×3×3 k-mesh): 34 min on 16 vCPUs (AMD EPYC).", "pydefect, finite-size charge corrections, 30 runs: 2 to 3 s each on 4 vCPUs, summing to 80 s.", "Its runs, timed or not, include those on the perfect crystal, and the semilocal search for the defect's structures."]}}